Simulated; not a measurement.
{"formula": "TiMo5Si2", "space_group": "P-4m2", "property": "surface energy and work function", "of": {"face": "(1 0 0)", "terminations": ["half a plane of Mo, with TiMoSi at 1.23 Å beneath it as cut", "half a plane of Mo, with Mo2Si at 1.22 Å beneath it as cut"]}, "method": {"name": "r²SCAN on a slab", "program": "dft", "known_error": "In our r²SCAN tests, work functions were 0.2 eV too low on average and up to 0.7 (37 faces of 16 crystals), and five elements' mean surface energies within 21% of measurement; compounds' are untested."}, "notes": ["The surface stress is rough: in our test on one face of a metal, it went from 0.8 to 1.9 N/m with the mesh and the thickness.", "The cut leaves half of one plane on each side, and a face that ends in a whole plane can have very different values.", "The cut breaks 25.3 Mo–Mo (2.45 to 3.00 Å), 21.1 Mo–Si (2.70 to 2.75 Å), 12.6 Ti–Mo (3.00 Å) and 4.2 Ti–Si (2.73 Å) bonds per nm², for the two new faces together.", "The slab's two sides differ, so its energy and stress are their means, and any pair of numbers is in the order of the terminations.", "The slab is bare and stoichiometric. A learned potential (PET-OMat) chose its cut and starting positions, from which r²SCAN relaxed it, with its middle held. A reconstruction may have been missed, and no other thickness was tried."], "values": {"mean_surface_energy_J_per_m2": 2.85, "work_function_eV": [4.13, 4.32], "mean_tensile_surface_stress_averaged_over_directions_N_per_m": 2.3, "outer_atoms_move_out_from_slab_middle_A": [{"Mo": -0.16}, {"Mo": -0.18}]}, "structure": {"cell": {"a": 4.909, "c": 4.836}, "sites": [["Ti", "1a", 0, 0, 0], ["Mo", "1d", 0, 0, 0.5], ["Mo", "4k", 0.2506, 0.5, 0.2516], ["Si", "2g", 0, 0.5, 0.7542]], "relaxed_in": "r²SCAN", "starting_structure": "a guess, made by putting other elements into another crystal's structure, and relaxing or resizing it with learned potentials", "slab": {"atoms": 48, "thickness_A": 14.7, "surface_cell": {"a": 6.89, "b": 6.89, "gamma": 89.1}}}, "ground_state": {"method": "r²SCAN", "program": "dft", "energy_above_hull_meV_per_atom": 0, "magnetic_order": "none"}, "notes_on_the_results": {"notes": ["Another cut of this face gives 2.86 J/m², as the mean of its two sides."]}, "run_times": {"this_property": ["The learned potential PET-OMat, first guess at the structure, which DFT may not use (8 atoms): 9 s on 4 vCPUs (AMD EPYC).", "The learned potential PET-OMat, screening and relaxations of candidate slabs, 3 runs (at most 112 atoms): from 45 s (1 face) to 3.6 min (12 faces) on 16 vCPUs, summing to 5.2 min.", "r²SCAN relaxation in a fixed cell, 6 runs (cell with vacuum): from 28 s (24 atoms, 64 k-points, 5 steps) to 80 s (48 atoms, 36 k-points, 6 steps) on 16 vCPUs, summing to 4.9 min.", "r²SCAN single point, 8 runs: from 14 s (16 atoms, 896 k-points) to 2.2 min (48 atoms, 64 k-points, cell with vacuum) on 16 vCPUs, summing to 7.0 min.", "r²SCAN single point, 3 runs (8 atoms): from 42 s (1,694 k-points) to 73 s (1,848 k-points) on 4 vCPUs, summing to 3.0 min.", "Together these used 4.8 vCPU-hours.", "These runs were for 6 cuts of its faces together."]}}